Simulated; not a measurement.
{"formula": "MnFeZn2", "space_group": "Cmmm", "property": "magnetic ground state among collinear orders", "method": {"name": "r²SCAN", "program": "dft", "known_error": "On metals of V to Ni other than oxides and halides in our tests, it told rightly whether a magnet has a net moment or is an antiferromagnet in 82 of 96, made strong magnets' net moments 14% too large on average, and gave moments to 13 of 22 that have no magnetic order. Its competing phases and elements may have used any of our builds. Put on one zero, their energies agreed within 0.13 meV per atom in nine of ten, but about one magnetic run in fifty ended in another state."}, "notes": ["The moments are spins alone, and a site's is that within a sphere whose radius is about 0.4 of its atom's shortest bond.", "Moments that are too large can reverse the polarisation's sign, as they do in iron.", "r²SCAN puts the magnetic metals Cr, Fe and Co too low in energy beside many of their compounds, so one that has been made can seem unstable, most of all where that element is among its competing phases.", "In our tests r²SCAN made most magnetic metals' net moments too large, a few by over half. A weak moment can be several times too large, and even a large one may not be real."], "caution": "Some of these results are doubtful; see the notes after them.", "structure": {"cell": {"a": 5.242, "b": 7.551, "c": 2.643}, "sites": [["Mn", "2a", 0, 0, 0], ["Fe", "2b", 0.5, 0, 0], ["Zn", "4f", 0.25, 0.25, 0.5]], "relaxed_in": "r²SCAN", "starting_structure": "a calculated one from the Alexandria database"}, "values": {"magnetic_order": "ferromagnetic", "kind_of_order_is_decided_in_this_method": true, "net_moment_μB_per_formula_unit": 5.82, "magnetisation_T": 1.3, "site_moments_μB": {"Mn": 3.45, "Fe": 2.69, "Zn": -0.09}, "spin_polarisation_at_fermi_level_percent": -55, "list_of_orders": [{"order": "parallel spins", "energy_meV_per_magnetic_atom": 0}, {"order": "spins opposed in none of the Fe–Mn pairs at 2.62 Å, none of the Mn–Mn pairs at 2.64 Å and half of the Fe–Mn pairs at 3.79 Å", "energy_meV_per_magnetic_atom": 30}, {"order": "spins opposed in none of the Fe–Mn pairs at 2.62 Å, none of the Mn–Mn pairs at 2.64 Å and all of the Fe–Mn pairs at 3.79 Å", "energy_meV_per_magnetic_atom": 52}, {"order": "spins opposed in all of the Fe–Mn pairs at 2.62 Å, none of the Mn–Mn pairs at 2.64 Å and none of the Fe–Mn pairs at 3.79 Å", "energy_meV_per_magnetic_atom": 221}, {"order": "Fe opposed to Mn (spins opposed in all of the Fe–Mn pairs at 2.62 Å, none of the Mn–Mn pairs at 2.64 Å and all of the Fe–Mn pairs at 3.79 Å)", "energy_meV_per_magnetic_atom": 278}]}, "ground_state": {"method": "r²SCAN", "program": "dft", "energy_above_hull_meV_per_atom": 37}, "notes_on_the_results": {"notes": ["By their coarse meshes of k-points, the list's energies can be several meV off.", "The polarisation is averaged over about 0.1 eV, and is negative since it favours the minority spin.", "This is the lowest state found from 12 collinear starts. The list's distances and energies, per Mn or Fe atom, are from rougher runs with fewer k-points, on the structure relaxed from parallel spins. With the two compared states relaxed and with the full k-points, the best other state of short period (spins opposed in none of the Fe–Mn pairs at 2.62 Å, none of Mn–Mn at 2.64 Å and all of Fe–Mn at 3.79 Å) lies 43 meV per Mn or Fe atom higher. An order that turns over less often, as with two layers up and two down, or unevenly, as with one spin in four, lies closer to parallel spins, at +25 meV per Mn or Fe atom with the full k-points, but isn't counted as the best other state. The list leaves out further states, from +97 up."]}}